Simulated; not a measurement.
{"series": "Ta through openings in monolayer 1T-ZrS₂", "what_changes": "the opening", "about": "These values are gathered from the members' own records, and the series may have further members that aren't given here. A pair of members is compared in the methods that have both. The methods disagree on it if two put it in opposite orders, each by more than any stated margin, and it's otherwise too close to tell if one is within that margin. Signs are counted likewise. A percentage is null where the mean size is within the margin. Agreement between methods doesn't show that they're right.", "quantities": [{"quantity": "the barrier for one neutral atom to pass through, from where it lands on the upper face (0 where it falls into the opening; a low one can hide a deep trap, as it leaves out the energy to get away), in eV", "methods_and_checks": ["Plane-wave PAW DFT in our DFT code, on a neutral, free-standing sheet. r²SCAN+rVV10 (in TaS₂ and NbS₂, rev-vdW-DF2) relaxed the minima and paths, which the learned potential PET-MAD-S 1.6 proposed, and the other functionals are single points at its structures. The barriers are unchecked, as we found no measured one for a metal's passage through a known opening. Against related measurements, mostly on supported sheets or bulk crystals, r²SCAN+rVV10 missed two of our marks. Taking a top under the free atom's energy plus 0.3 eV as passable, it gave 4 of 5 reported outcomes (3 of them inferred with DFT's help), but not the only one that was blocked, Au at bilayer silica. For K on graphene it gave a binding 46% (0.46 eV) stronger, and a height just over 7% lower, than those on graphite, against marks of 25% and 7%. It met our marks on 6 bond lengths in graphene's holes (1.2% off on average; 4 are EXAFS fits of N-doped carbon powders) and on adatoms' sites and magnetism (5 of 6 right, but not Co's site). The search can miss a lower path or minimum. A second one, with other random starts and twice the effort, moved 5 of 58 random cases' barriers by over 0.1 eV: one down by 0.4 eV (53%), and four up by 8 to 14%. Another learned potential led DFT to a barrier over 0.1 eV lower in 2 of 27 (by 4 to 5%), and to such a deeper minimum in 1 of 28 (by 7% of its binding). Cells about twice as large moved 10 barriers by 0.05 eV on average (1.5% of their mean, but 45% of the smallest), and their binding energies by up to 7%, though the cases that depend most on the k-mesh weren't among them. In 4 cases VASP, on the same structures, differed by up to 0.02 eV in the barrier (at most 8%) and up to 0.13 eV in the binding energy (29% of that one)."], "members": [{"member": "no defect", "note": "The finer k-mesh moved r²SCAN+rVV10's binding energy from 6.21 to 5.79 eV, so it probably depends on the cell's size too.", "r²SCAN+rVV10": 1.94, "HSE06+rVV10": 1.89, "rev-vdW-DF2": 1.73, "RPBE": 1.67}, {"member": "one S vacancy in the upper face", "note": "A trap lies on the path, out of which the atom has to climb about 1.3 eV in r²SCAN+rVV10, more than the barrier from above. The finer k-mesh moved r²SCAN+rVV10's barrier from 1.10 to 1.45 eV, so it probably depends on the cell's size too.", "r²SCAN+rVV10": 1.45, "HSE06+rVV10": 1.54, "rev-vdW-DF2": 1.13, "RPBE": 1.08}]}, {"quantity": "the atom's binding energy in the deepest minimum that was found at the opening with the sheet's atoms in their places, from the free atom (positive where it binds), in eV", "methods_and_checks": ["Plane-wave PAW DFT in our DFT code, on a neutral, free-standing sheet. r²SCAN+rVV10 (in TaS₂ and NbS₂, rev-vdW-DF2) relaxed the minima and paths, which the learned potential PET-MAD-S 1.6 proposed, and the other functionals are single points at its structures. The barriers are unchecked, as we found no measured one for a metal's passage through a known opening. Against related measurements, mostly on supported sheets or bulk crystals, r²SCAN+rVV10 missed two of our marks. Taking a top under the free atom's energy plus 0.3 eV as passable, it gave 4 of 5 reported outcomes (3 of them inferred with DFT's help), but not the only one that was blocked, Au at bilayer silica. For K on graphene it gave a binding 46% (0.46 eV) stronger, and a height just over 7% lower, than those on graphite, against marks of 25% and 7%. It met our marks on 6 bond lengths in graphene's holes (1.2% off on average; 4 are EXAFS fits of N-doped carbon powders) and on adatoms' sites and magnetism (5 of 6 right, but not Co's site). The search can miss a lower path or minimum. A second one, with other random starts and twice the effort, moved 5 of 58 random cases' barriers by over 0.1 eV: one down by 0.4 eV (53%), and four up by 8 to 14%. Another learned potential led DFT to a barrier over 0.1 eV lower in 2 of 27 (by 4 to 5%), and to such a deeper minimum in 1 of 28 (by 7% of its binding). Cells about twice as large moved 10 barriers by 0.05 eV on average (1.5% of their mean, but 45% of the smallest), and their binding energies by up to 7%, though the cases that depend most on the k-mesh weren't among them. In 4 cases VASP, on the same structures, differed by up to 0.02 eV in the barrier (at most 8%) and up to 0.13 eV in the binding energy (29% of that one)."], "members": [{"member": "no defect", "note": "The finer k-mesh moved r²SCAN+rVV10's binding energy from 6.21 to 5.79 eV, so it probably depends on the cell's size too.", "r²SCAN+rVV10": 5.79, "HSE06+rVV10": 5.67, "rev-vdW-DF2": 6.09, "RPBE": 5.33}, {"member": "one S vacancy in the upper face", "note": "In r²SCAN+rVV10 a minimum with an atom of the sheet out of its place lies 0.06 eV deeper. The finer k-mesh moved r²SCAN+rVV10's barrier from 1.10 to 1.45 eV, so it probably depends on the cell's size too.", "r²SCAN+rVV10": 6.3, "HSE06+rVV10": 6.34, "rev-vdW-DF2": 6.36, "RPBE": 5.57}]}]}